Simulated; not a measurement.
{"formula": "Y5Cu2Al", "space_group": "I4/mcm", "property": "orbital make-up of the electronic states", "method": {"name": "r²SCAN, with Löwdin's projections of the states", "program": "our DFT code", "known_error": "In our tests on 61 crystals, our DFT code and VASP agreed within 0.05 eV on a centre and 1 point on a share nine times in ten, but another choice of orbitals often changes a share by 10 to 60% of itself, and typically moves a centre by 0.1 eV, or by 0.3 for an early metal's d and 0.7 for a metal's p."}, "notes": ["Our DFT code projects the states on free atoms' orbitals, made orthogonal by Löwdin's method, and our own script averages over energy, so counts and shares are approximate.", "A shell's centre is the mean energy of the middle 80% of its filled states, over all its element's atoms, and its marks are the means around their 10% and 90% points. Its count includes its share of the bonds, so a formally empty shell has one too.", "Energies are from the Fermi level, and states are counted down to −12 eV, or −17 for Y 4d and Al 3p. A shell may have gaps between its marks, so its centre is a mean and needn't be a level. Weight in a distant band can pull a mark far out, and the centre too.", "Densities of states are of both spins, and are converged to about 5%, except beside narrow peaks and in dips. Those at the Fermi level are averaged over about 0.1 eV, so beside a steep edge they take in its tail.", "The rest of the states lies in shells that aren't named, such as most elements' outer s, or in no orbital, as between the atoms. Most metals' empty p shells aren't projected on, so their neighbours' counts and shares take in part of that weight.", "The d shell of Y is wide enough to take in part of the neighbours' states, so its weight in the filled states and at the Fermi level can be too high."], "caution": "The crystal's structure or ground state is in some doubt; see the notes after the results.", "values": {"filled_shells": {"Y 4d": {"electrons_per_atom": 2.1, "centre_eV": -1.45, "lower_mark_eV": -3.9, "upper_mark_eV": -0.2}, "Cu 3d": {"electrons_per_atom": 9.7, "centre_eV": -3.32, "lower_mark_eV": -3.6, "upper_mark_eV": -2.9}, "Al 3p": {"electrons_per_atom": 2.6, "centre_eV": -1.45, "lower_mark_eV": -3.1, "upper_mark_eV": -0.3}}, "states_at_the_fermi_level_per_eV_per_atom": 1.16, "mean_states_per_eV_per_atom_in_ranges_from_the_fermi_level": {"−1.5 to 0 eV": 0.81, "−0.3 to 0 eV": 1.1, "0 to 0.3 eV": 1.01, "0 to 1.5 eV": 1.14}, "shares_at_the_fermi_level_percent": {"Y 4d": 72, "Al 3p": 8, "Cu 3d": 2, "the rest": 18}, "states_at_the_fermi_level_per_eV_per_atom_of_its_element": {"Y 4d": 1.34, "Cu 3d": 0.1, "Al 3p": 0.7}}, "structure": {"cell": {"a": 7.796, "c": 13.132}, "sites": [["Y", "4c", 0, 0, 0], ["Y", "16l", 0.1607, 0.6607, 0.1431], ["Cu", "8h", 0.3756, 0.8756, 0], ["Al", "4a", 0, 0, 0.25]], "relaxed_in": "r²SCAN", "starting_structure": "a calculated one from the Alexandria database"}, "ground_state": {"method": "r²SCAN", "program": "our DFT code", "energy_above_hull_meV_per_atom": 25, "magnetic_order": "ferromagnetic", "kind_of_order_is_decided_in_this_method": false}, "notes_on_the_results": {"notes": ["Within 1.5 eV of the Fermi level the density of states, per eV and atom and averaged over about 0.1 eV, is highest (1.64) at +0.85 eV. Within 1.5 eV of the Fermi level it is lowest (0.52) at the lower end of that range.", "The remaining notes are on the crystal's structure and ground state.", "The magnetic order is undecided, since a rougher run with opposed spins, which are slight within the atomic spheres, ended near or below parallel spins and wasn't followed up. DFT often gives a metal weak moments that the real one lacks, so this one's may not be real."]}, "run_times": {"this_property": ["Our DFT code, r²SCAN single point with density of states, 2 runs (16 atoms, 10×10×10 k-mesh for the density of states, spin-polarised): 1.9 min (6×6×6 k-mesh) and 3.2 min (8×8×8 k-mesh) on 16 vCPUs (AMD EPYC)."]}}